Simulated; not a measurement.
{"material": "amorphous Ge₄₄Sb₁₉Se₃₇", "nominal_atomic_percent": {"Ge": 44.0, "Sb": 19.0, "Se": 37.0}, "how_its_cells_were_made": "A learned potential (a NEP) cooled 6 melts of about 100 atoms (starting temperature 1200 K) at 0.7 K/ps, under 0.3 GPa, and another, PET-MAD, annealed them. VASP, in r²SCAN+rVV10 without spin, then relaxed each glass's atoms and volume at 0 K. The melts were cooled under a load, which was chosen to bring six trial glasses near their measured densities. So fast a quench leaves more disorder than a real glass has, and the composition may really crystallise or unmix.", "cell": "Number 2 of 6. One cell's values scatter about the glass's.", "atoms_in_the_cell": {"Ge": 45, "Sb": 20, "Se": 38}, "structure": {"method": "A learned potential's quench, last relaxed in r²SCAN+rVV10 by our DFT code.", "cubic_cell_side_angstrom": 14.15, "positions_angstrom": {"Ge": [[13.56, 4.81, 7.67], [8.53, 2.89, 6.91], [6.85, 12.24, 13.04], [9.97, 10.79, 3.52], [4.58, 9.13, 1.03], [0.15, 10.87, 5.22], [4.33, 8.13, 12.88], [11.05, 4.28, 11.64], [3.47, 11.34, 0.71], [9.59, 5.61, 4.53], [2.25, 0.13, 6.78], [6.38, 8.35, 10.08], [5.22, 3.62, 3.93], [2.29, 12.01, 5.76], [12.04, 0.11, 11.63], [11.68, 9.83, 11.13], [10.88, 3.23, 13.91], [3.24, 0.22, 13.32], [12.47, 6.43, 11.43], [6.66, 7.82, 6.11], [1.02, 6.73, 10.93], [7.55, 10.4, 3.3], [0.02, 2.61, 10.75], [3.41, 13.43, 9.03], [0.77, 9.13, 13.59], [5.63, 5.18, 7.93], [6.03, 11.57, 10.71], [0.61, 1.35, 13.86], [2.1, 2.85, 1.56], [14.0, 11.76, 1.81], [12.84, 12.82, 5.21], [10.03, 4.98, 7.06], [3.4, 6.03, 3.2], [9.95, 5.2, 2.01], [11.28, 8.42, 0.77], [10.62, 12.41, 1.87], [5.0, 10.4, 7.08], [9.15, 13.76, 5.53], [7.01, 8.69, 1.53], [2.36, 2.24, 5.33], [10.66, 11.81, 5.65], [11.47, 8.94, 3.13], [8.77, 13.96, 1.74], [6.92, 12.81, 2.88], [13.65, 4.65, 4.11]], "Sb": [[6.4, 13.79, 5.32], [4.29, 5.17, 10.32], [6.25, 6.43, 12.01], [5.28, 13.19, 0.8], [6.45, 2.18, 12.77], [5.42, 5.08, 1.67], [3.43, 4.82, 5.79], [12.72, 13.87, 2.77], [3.97, 9.69, 10.69], [13.67, 9.57, 7.43], [10.97, 10.85, 13.75], [9.96, 1.36, 3.54], [14.1, 9.4, 3.03], [13.68, 0.17, 7.26], [8.13, 2.1, 10.43], [10.77, 9.78, 7.41], [8.57, 0.17, 13.22], [10.98, 11.82, 9.42], [7.41, 2.22, 4.58], [13.86, 12.0, 8.97]], "Se": [[4.63, 0.88, 11.44], [2.24, 6.92, 13.11], [0.77, 5.88, 5.98], [2.04, 12.61, 2.17], [10.41, 7.88, 11.17], [12.11, 4.23, 1.56], [5.92, 13.03, 8.75], [11.93, 3.48, 6.54], [2.91, 7.2, 9.39], [3.92, 3.66, 0.14], [3.7, 1.78, 3.25], [7.92, 10.16, 10.14], [7.54, 6.97, 8.25], [0.49, 3.65, 12.79], [7.52, 10.03, 5.78], [11.8, 2.37, 10.27], [11.28, 7.32, 4.85], [13.51, 11.68, 13.61], [1.1, 3.51, 8.82], [8.91, 4.56, 10.6], [7.28, 6.48, 4.25], [6.55, 2.83, 8.38], [8.72, 3.45, 0.86], [2.73, 11.97, 12.65], [0.17, 2.27, 4.43], [7.92, 10.2, 13.85], [1.37, 5.1, 2.27], [9.63, 0.83, 7.53], [3.13, 8.37, 2.8], [4.37, 7.87, 6.41], [12.35, 6.42, 8.85], [9.6, 6.8, 0.23], [11.95, 1.06, 13.93], [13.3, 7.37, 0.17], [0.01, 9.23, 11.1], [2.63, 11.19, 8.06], [4.33, 11.25, 4.85], [0.48, 0.33, 11.2]]}}, "density": {"method": "The volume that VASP's r²SCAN+rVV10 gave after the learned potential's quench.", "known_error": "It was about 4% under the measured density in 32 chalcogenide glasses and films.", "g_per_cm3": 5.1}, "thermal_conductivity": {"method": "Calculated by the harmonic theory of Allen and Feldman, in r²SCAN+rVV10 without spin, by our plane-wave PAW DFT code. That relaxed the cell's atoms again at its volume, to 0.003 eV/Å, and found its force constants by perturbation theory, at 300 eV and Γ. They were interpolated to 4×4×4 wavevectors. The long-ranged forces of the Born charges are left out in this cell, where the filled and empty levels at that k-point, which may be a defect's, lie within 0.5 eV, and the levels there are smeared by 0.05 eV. A mode's diffusivity sums its couplings to the others by the heat flux, and we gave that sum's delta function a Gaussian's standard deviation of 0.4 meV, which is four spacings of the lower half of the modes. The modes have Bose–Einstein statistics, and the structure is frozen at every temperature. Anharmonicity, the long free paths of sound waves, any electrons' heat and a film's interfaces are left out.", "known_error": "It usually reads low, and it failed its check on changes. For about 35 chalcogenide glasses and films at room temperature, it gave a median of about 0.75 of the measured value, and 0.6 to 1.15 for eight in ten. Most bulk selenides read about 0.7, as did Ge₂Sb₂Te₅, the best-measured film, while one laboratory's films and two Te-rich glasses mostly read high. It followed the changes among bulk Ge–Ga–Se glasses, but among like tellurides it did worse than assuming none. Other temperatures are unchecked, and many such glasses soften or crystallise below 600 K.", "at_300_k_w_per_m_k": 0.175, "along_x_y_and_z_at_300_k_w_per_m_k": [0.176, 0.156, 0.194], "by_temperature_w_per_m_k": {"100 K": 0.158, "150 K": 0.168, "200 K": 0.172, "250 K": 0.174, "300 K": 0.175, "400 K": 0.176, "500 K": 0.177, "600 K": 0.177}}, "run_times": ["r²SCAN+rVV10 relaxation, perturbation theory and Allen–Feldman sums in our DFT code (103 atoms): 1,103 s on 16 vCPUs (AMD EPYC)."]}